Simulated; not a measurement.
{"formula": "BaAgAuS2", "space_group": "Cmme", "property": "elastic stiffness", "method": {"name": "r²SCAN, from the stresses under strains of about 1% with the atoms relaxed, at 0 K", "program": "dft", "known_error": "In our tests of r²SCAN on semiconductors and insulators without moments, the bulk modulus was typically 6% from the measured one (167 crystals), and the shear modulus 4%, mostly too high (57)."}, "notes": ["The constants are the independent ones, in Voigt's notation, with x along a and y in the plane of a and b.", "The first three moduli are a polycrystal's, as Hill's means of Reuss's and Voigt's bounds, and they give the sound speeds and the Debye temperature. The hydrostatic bulk modulus is a single crystal's, in the limit of zero pressure. The minimum conductivity is Cahill's estimate of what vibrations alone would carry in the same solid fully disordered, at high temperature, and isn't the crystal's.", "An elastically stable crystal can still have unstable vibrations.", "The values leave out spin–orbit coupling.", "The remaining notes are on the crystal's structure and ground state.", "r²SCAN puts Cu's and Ag's filled d levels too high, so such a compound's gap is typically 0.6 to 1.1 eV too narrow, and can close."], "values": {"bulk_modulus_GPa": 56.6, "shear_modulus_GPa": 18.8, "young_modulus_GPa": 50.7, "poisson_ratio": 0.35, "elastically_stable": true, "elastic_constants_GPa": {"C11": 70.2, "C12": 28.2, "C13": 39.5, "C22": 113, "C23": 61.3, "C33": 88.3, "C44": 24.5, "C55": 28.3, "C66": 7.3}, "density_g_per_cm3": 7.19, "hydrostatic_bulk_modulus_GPa": 54.4, "bulk_modulus_bounds_GPa": [54.4, 58.8], "shear_modulus_bounds_GPa": [16.0, 21.5], "universal_anisotropy_index": 1.8, "bulk_over_shear_modulus": 3.02, "young_moduli_along_x_y_z_GPa": [52.5, 70.3, 45.8], "linear_compressibilities_along_x_y_z_per_TPa": [10.5, 4.23, 3.71], "longitudinal_sound_speed_km_per_s": 3.37, "transverse_sound_speed_km_per_s": 1.61, "mean_sound_speed_km_per_s": 1.82, "debye_temperature_K": 189, "minimum_lattice_thermal_conductivity_W_per_m_K": 0.45}, "structure": {"cell": {"a": 6.034, "b": 14.048, "c": 5.514}, "sites": [["Ag", "4a", 0.25, 0, 0], ["Ba", "4g", 0, 0.25, 0.2545], ["Au", "4d", 0, 0, 0.5], ["S", "8m", 0, 0.1326, 0.7581]], "relaxed_in": "r²SCAN", "starting_structure": "a calculated one from the Alexandria database"}, "ground_state": {"method": "r²SCAN", "program": "dft", "energy_above_hull_meV_per_atom": 37, "magnetic_order": "none"}, "run_times": {"this_property": ["r²SCAN relaxation in a fixed cell for the elastic constants, 6 runs (10 atoms, 72 k-points): from 8 s to 24 s (both of those: 4 steps) on 16 vCPUs, summing to 84 s.", "r²SCAN relaxation in a fixed cell for the elastic constants (10 atoms, 72 k-points, 3 steps): 23 s on 4 vCPUs (Intel Xeon).", "Together these used 24 vCPU-minutes."]}}